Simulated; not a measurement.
{"formula": "SrSi2B2O8", "space_group": "Pnma", "property": "surface energy and band edges", "of": {"face": "(1 0 1)", "termination": "half a plane of O, with Sr at 0.17 Å beneath it as cut"}, "method": {"name": "r²SCAN on a slab, with HSE06 for the band edges that are marked so", "program": "dft", "known_error": "In our tests on ten faces, ionisation energies were on average 0.4 eV off in HSE06 and 0.8 in r²SCAN, and up to 1.1 and 1.7 too low (MgO), and seven faces' affinities 0.3 and 0.4 eV off on average, and up to 0.9 and 1.2; the surface energy is untested."}, "notes": ["The band edges are the crystal's own, and leave out the face's states in the gap.", "The cut leaves half of one plane on each side, and a face that ends in a whole plane can have very different values.", "The cut breaks 14.6 Sr–O (2.51 to 3.08 Å) and 4.2 B–O (1.50 Å) bonds per nm², for the two new faces together.", "The slab is bare and stoichiometric. A learned potential (PET-OMat) chose its cut and starting positions, from which r²SCAN relaxed it, with its middle held. A reconstruction may have been missed.", "The remaining notes are on the crystal's structure and ground state.", "The gap in r²SCAN is typically 20 to 30% too narrow, by our tests."], "caution": "Some of these results are doubtful; see the notes after them.", "values": {"surface_energy_J_per_m2": 0.95, "ionisation_energy_eV": 6.97, "electron_affinity_eV": 0.7, "ionisation_energy_hse06_eV": 7.83, "electron_affinity_hse06_eV": 0.38, "gap_at_face_eV": 5.19, "filled_surface_states_above_valence_top_eV": 0.58, "empty_surface_states_below_conduction_bottom_eV": 0.5, "tensile_surface_stress_averaged_over_directions_N_per_m": 0.2, "outer_atoms_move_out_from_slab_middle_A": {"O": 0.01}}, "structure": {"cell": {"a": 8.154, "b": 7.93, "c": 8.94}, "sites": [["Sr", "4c", 0.1127, 0.25, 0.0786], ["Si", "8d", 0.0611, 0.059, 0.6914], ["B", "8d", 0.235, 0.0819, 0.4158], ["O", "4c", 0.3048, 0.25, 0.4124], ["O", "4c", 0.4924, 0.25, 0.8268], ["O", "8d", 0.0895, 0.0726, 0.3213], ["O", "8d", 0.1344, 0.0359, 0.8594], ["O", "8d", 0.2007, 0.0176, 0.568]], "relaxed_in": "r²SCAN", "starting_structure": "a measured one from the Crystallography Open Database", "slab": {"atoms": 156, "thickness_A": 18.1, "surface_cell": {"a": 7.93, "b": 12.1, "gamma": 90.0}}}, "ground_state": {"method": "r²SCAN", "program": "dft", "energy_above_hull_meV_per_atom": 0, "magnetic_order": "none"}, "notes_on_the_results": {"notes": ["The lowest of the face's empty states lies only 1.20 eV under the vacuum level, and so may reach well outside the face.", "The gap is wider than any in our tests, so the band edges may be off by more than in those."]}, "run_times": {"this_property": ["The learned potential PET-OMat, first guess at the structure, which DFT may not use (52 atoms): 15 s on 4 vCPUs (AMD EPYC).", "The learned potential PET-OMat, screening and relaxations of candidate slabs, 4 runs: from 4.2 min (at most 128 atoms, 1 face) to 17 min (at most 200 atoms, 6 faces) on 16 vCPUs, summing to 42 min.", "r²SCAN relaxation in a fixed cell, 2 runs (104 atoms, 6 k-points, cell with vacuum): 2.0 min (7 steps) and 2.4 min (9 steps) on 4 vCPUs.", "r²SCAN relaxation in a fixed cell, 6 runs (6 k-points, cell with vacuum): from 25 s (104 atoms, 6 steps) to 89 s (156 atoms, 8 steps) on 16 vCPUs (AMD EPYC), summing to 5.9 min.", "r²SCAN single point, 5 runs: from 14 s (52 atoms, 3×3×3 k-mesh) to 1.9 min (104 atoms, 9 k-points, cell with vacuum) on 4 vCPUs, summing to 5.5 min.", "r²SCAN single point, 10 runs (cell with vacuum): from 13 s (104 atoms, 2 k-points) to 56 s (156 atoms, 6 k-points) on 16 vCPUs (AMD EPYC), summing to 5.2 min.", "r²SCAN single point with band energies, 5 runs: from 8 s (52 atoms, 3×3×3 k-mesh, bands at 1 k-point) to 2.7 min (156 atoms, 9 k-points, bands at 16 k-points, cell with vacuum) on 16 vCPUs (AMD EPYC), summing to 9.5 min.", "HSE06 single point with band energies (52 atoms, 3×3×3 k-mesh, bands at 1 k-point): 47 s on 32 vCPUs (AMD EPYC).", "HSE06 single point, 4 runs (104 atoms, cell with vacuum): from 64 s to 1.8 min (both of those: 4 k-points) on 16 vCPUs (AMD EPYC), summing to 5.5 min.", "Together these used 19 vCPU-hours.", "These runs were for 4 cuts of its faces together."]}}